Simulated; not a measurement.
{"formula": "Cs2RbAgCl4", "space_group": "Cmcm", "property": "orbital make-up of the electronic states", "method": {"name": "r²SCAN+rVV10, with Löwdin's projections of the states", "program": "our DFT code", "known_error": "In our tests on 61 crystals, our DFT code and VASP agreed within 0.05 eV on a centre and 1 point on a share nine times in ten, but another choice of orbitals often changes a share by 10 to 60% of itself, and typically moves a centre by 0.1 eV, or by 0.3 for an early metal's d and 0.7 for a metal's p."}, "notes": ["Our DFT code projects the states on free atoms' orbitals, made orthogonal by Löwdin's method, and our own script averages over energy, so counts and shares are approximate.", "A shell's centre is the mean energy of the middle 80% of its filled states, over all its element's atoms, and its marks are the means around their 10% and 90% points. Its count includes its share of the bonds, so a formally empty shell has one too.", "Energies are from the valence-band top, and states are counted down to −12 eV, or −17 for Cs 5p, Rb 4p and Cl 3p. A shell may have gaps between its marks, so its centre is a mean and needn't be a level. Weight in a distant band can pull a mark far out, and the centre too.", "The shares of the highest filled and the lowest empty state are means over any states that are degenerate with them. Those within 0.3 eV can differ, since a flatter band nearby can outweigh that state.", "The empty d shell of Cs isn't projected on, so the other atoms' shares take in part of that weight.", "These states are calculated without spin–orbit coupling, which would split Cs 5p and Rb 4p.", "The remaining notes are on the crystal's structure and ground state.", "r²SCAN+rVV10 puts Cu's and Ag's filled d levels too high, so such a compound's gap is typically 1 to 2 eV too narrow, and can close."], "caution": "Some of these results are doubtful; see the notes after them.", "values": {"filled_shells": {"Cs 5p": {"electrons_per_atom": 6.0, "centre_eV": -6.49, "lower_mark_eV": -6.8, "upper_mark_eV": -6.0}, "Rb 4p": {"electrons_per_atom": 6.0, "centre_eV": -9.32, "lower_mark_eV": -9.4, "upper_mark_eV": -9.3}, "Ag 4d": {"electrons_per_atom": 9.9, "centre_eV": -1.59, "lower_mark_eV": -2.9, "upper_mark_eV": -0.2}, "Cl 3p": {"electrons_per_atom": 5.8, "centre_eV": -1.32, "lower_mark_eV": -2.9, "upper_mark_eV": -0.3}}, "shares_within_0.3_eV_of_the_valence_band_top_percent": {"Cl 3p": 54, "Ag 4d": 43, "the rest": 2}, "shares_within_0.3_eV_of_the_conduction_band_bottom_percent": {"Cl 3p": 9, "the rest": 91}, "shares_of_the_highest_filled_state_percent": {"Cl 3p": 56, "Ag 4d": 42, "the rest": 2}, "shares_of_the_lowest_empty_state_percent": {"Cl 3p": 6, "the rest": 94}}, "structure": {"cell": {"a": 4.551, "b": 14.707, "c": 16.972}, "sites": [["Cs", "8f", 0, 0.3545, 0.0563], ["Rb", "4c", 0, 0.0984, 0.25], ["Ag", "4c", 0, 0.828, 0.25], ["Cl", "4a", 0, 0, 0], ["Cl", "4c", 0, 0.4211, 0.25], ["Cl", "8f", 0, 0.2932, 0.6398]], "relaxed_in": "r²SCAN+rVV10", "starting_structure": "a calculated one from the Alexandria database"}, "ground_state": {"method": "r²SCAN+rVV10", "program": "our DFT code", "energy_above_hull_meV_per_atom": 75, "magnetic_order": "none"}, "notes_on_the_results": {"notes": ["The highest energy at which Cs 5p holds most of the states is −6.25 eV, and the next band begins 2.95 eV above that. The highest energy at which Rb 4p holds most of the states is −9.25 eV, and the next band begins 2.30 eV above that.", "The rest of the states lies in shells that aren't named, such as most elements' outer s, or in no orbital, as between the atoms. At the conduction-band bottom it is so large that the named shells are a poor description. Most metals' empty p shells aren't projected on, so their neighbours' counts and shares take in part of that weight."]}, "run_times": {"this_property": ["Our DFT code, r²SCAN+rVV10 single point with density of states (16 atoms, 108 k-points, 676-point k-mesh for the density of states): 58 s on 16 vCPUs (Intel Xeon)."]}}